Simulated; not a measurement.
{"formula": "LiBaAgGeS4", "space_group": "I-4", "property": "relaxed structure and formation energy", "method": {"name": "r²SCAN", "program": "dft", "known_error": "On compounds other than oxides and halides in our tests, it missed measured formation enthalpies by 0.06 eV per atom and volumes by 1.6% on average. Its competing phases and elements may have used any of our builds. Put on one zero, their energies agreed within 0.13 meV per atom in nine of ten, but about one magnetic run in fifty ended in another state."}, "notes": ["A learned potential took the relaxation's first steps, and DFT finished it. No distortion of lower symmetry was looked for, except any that an order of spins or orbitals brings, so the crystal may be unstable against one.", "The hull is built from a list of measured and predicted phases of these elements, in the same method. Most of those were relaxed by a learned potential and then loosely by DFT, which in a few left the potential's cell as it was.", "In our tests the cohesive energies of 22 transition metals missed by 0.4 eV per atom on average, and a compound carries its elements' errors in proportion.", "Our list of phases has no other structure of this formula, so none was compared.", "r²SCAN puts Cu's and Ag's filled d levels too high, so such a compound's gap is typically 0.6 to 1.1 eV too narrow, and can close."], "values": {"formation_energy_eV_per_atom": -1.195, "energy_above_hull_meV_per_atom": 0, "cohesive_energy_eV_per_atom": 3.97, "band_gap_eV": 1.84, "gap_is_direct": true, "least_direct_gap_eV": 1.84, "density_g_per_cm3": 4.07, "volume_Å3_per_atom": 23.1, "magnetic_order": "none", "dimensions_of_bonding": 3, "is_polar": false, "nearest_neighbours_Å": {"Ge–S": 2.22, "Li–S": 2.5, "Ag–S": 2.62, "Ba–S": 3.21}, "neighbours": {"Li": "4 S at 2.50 Å [LiS₄, with angles of 95 and 145°]", "Ag": "4 S at 2.62 Å [AgS₄, with angles of 95 and 146°]", "Ba": "8 S (4 at 3.21 and 4 at 3.34 Å) [BaS₈ triangular dodecahedron]", "Ge": "4 S at 2.22 Å [GeS₄ tetrahedron]", "S": "1 Ge at 2.22 Å, 1 Li at 2.50 Å, 1 Ag at 2.62 Å and 2 Ba at 3.21 and 3.34 Å"}, "shortest_distances_of_other_pairs_Å": {"Li–Ba": 3.93, "Li–Ge": 3.93, "Ag–Ba": 3.93, "Ag–Ge": 3.93}, "lowest_mixture_of_other_formulas": [{"formula": "BaAg2GeS4", "space_group": "I-42m", "share_of_atoms": 0.5, "formation_energy_eV_per_atom": -0.931, "structure_is_from": "the Materials Project"}, {"formula": "Li2BaGeS4", "space_group": "I-42m", "share_of_atoms": 0.5, "formation_energy_eV_per_atom": -1.456, "structure_is_from": "Alexandria"}], "energy_above_that_mixture_meV_per_atom": -2}, "structure": {"cell": {"a": 6.73, "c": 8.157}, "sites": [["Li", "2a", 0, 0, 0], ["Ag", "2b", 0, 0, 0.5], ["Ba", "2c", 0, 0.5, 0.25], ["Ge", "2d", 0, 0.5, 0.75], ["S", "8g", 0.1832, 0.3025, 0.9068]], "relaxed_in": "r²SCAN", "before_relaxation": {"source": "a calculated one from the Open Quantum Materials Database", "space_group": "I-4", "cell": {"a": 6.763, "c": 8.199}, "sites": [["Li", "2a", 0, 0, 0], ["Ag", "2b", 0, 0, 0.5], ["Ba", "2c", 0, 0.5, 0.25], ["Ge", "2d", 0, 0.5, 0.75], ["S", "8g", 0.1832, 0.3027, 0.9087]]}}, "notes_on_the_results": {"notes": ["Through its 4 S, Li shares edges with 4 Ba, and corners with 4 Ag and 4 Ge. Through its 4 S, Ag shares edges with 4 Ba, and corners with 4 Li and 4 Ge. Through its 8 S, Ba shares edges with 4 Li, 4 Ag and 2 Ge, and corners with 8 Ba and 4 Ge. Through its 4 S, Ge shares edges with 2 Ba, and corners with 4 Li, 4 Ag and 4 Ba.", "The formation energy is relative to bcc Li, fcc Ag, bcc Ba, diamond Ge and orthorhombic S₈.", "No moments survive from a start with parallel spins.", "The band gap is direct, at the zone-boundary point k = (0, 0, 1). Here k is in the reciprocal axes of the conventional cell."]}, "run_times": {"relaxation_and_ground_state": ["The learned potential PET-MAD, first guess at the structure, which DFT may not use (8 atoms): 10 s on 4 vCPUs (Intel Xeon).", "r²SCAN single point, 2 runs (8 atoms): 16 s (4×4×4 k-mesh, spin-polarised) and 19 s (192 k-points) on 4 vCPUs (Intel Xeon).", "r²SCAN relaxation (8 atoms, 4×4×4 k-mesh, 5 steps): 20 s on 4 vCPUs (Intel Xeon).", "r²SCAN single point with band energies, 2 runs (8 atoms, 4×4×4 k-mesh): 9 s (bands at 3 k-points) and 17 s (bands at 54 k-points) on 4 vCPUs (Intel Xeon).", "Together these used 6.1 vCPU-minutes."]}}